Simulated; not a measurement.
{"formula": "C7H4OCl2", "space_group": "P2_1", "property": "Bader charges", "method": {"name": "r²SCAN+rVV10, with Bader's analysis of the density", "program": "our DFT code", "known_error": "In our tests on over 100 crystals, our DFT code's and VASP's mean charges of an element differed by 0.01 e in the median, and by about 0.3 e at most, in perchlorates, where our DFT code's match a calculation with all the electrons."}, "notes": ["Sites are numbered by element in the order of the structure's list, and are given only where an element's atoms differ by 0.05 e or more.", "A Bader charge is not an oxidation state: in a salt it's usually smaller, and in an alloy it also counts how the atoms share the space.", "Our own script averages the atoms' charges, and gives any maximum of the density on a bond between two like atoms of a non-metal or metalloid to those atoms.", "The remaining notes are on the crystal's structure and ground state.", "In a crystal of molecules, the gap in r²SCAN+rVV10 was typically 35 to 45% narrower than by G₀W₀ in our tests."], "structure": {"cell": {"a": 3.729, "b": 14.838, "c": 6.103, "beta": 92.79}, "sites": [["C", "2a", 0.0373, 0, 0.3896], ["C", "2a", 0.1154, 0.8383, 0.2999], ["C", "2a", 0.1552, 0.9289, 0.2431], ["C", "2a", 0.2208, 0.7715, 0.1587], ["C", "2a", 0.3012, 0.9523, 0.0448], ["C", "2a", 0.363, 0.7958, 0.9583], ["C", "2a", 0.4032, 0.8858, 0.9015], ["H", "2a", 0.0001, 0.8207, 0.4538], ["H", "2a", 0.0946, 0.0697, 0.336], ["H", "2a", 0.3318, 0.0228, 1.0012], ["H", "2a", 0.5193, 0.903, 0.7479], ["O", "2a", 0.1175, 0.4865, 0.4425], ["Cl", "2a", 0.1752, 0.66, 0.2313], ["Cl", "2a", 0.4925, 0.7145, 0.7767]], "relaxed_in": "r²SCAN+rVV10", "starting_structure": "a measured one from the Crystallography Open Database"}, "values": {"mean_charges_e": {"C": 0.17, "H": 0.1, "O": -1.18, "Cl": -0.21}, "charges_of_unlike_sites_e": {"C1": 1.02, "C2": 0.02, "C3": -0.01, "C4": 0.1, "C5": -0.02, "C6": 0.07, "C7": 0.04, "H1": 0.11, "H2": 0.05, "H3": 0.09, "H4": 0.14}, "mean_basin_volumes_Å3": {"C": 9.7, "H": 6.3, "O": 17.8, "Cl": 28.7}}, "ground_state": {"method": "r²SCAN+rVV10", "program": "our DFT code", "energy_above_hull_meV_per_atom": 280, "magnetic_order": "none"}, "run_times": {"this_property": ["Our DFT code, r²SCAN+rVV10 single point with Bader charges (28 atoms, 120 k-points): 24 s on 16 vCPUs (AMD EPYC)."]}}